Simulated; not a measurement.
{"formula": "Li7NbO6", "space_group": "R3", "property": "point defect", "of": {"defect": "Gd on Li's site", "site": ["Li", "9b", 0.0065, 0.3886, 0.4619]}, "method": {"name": "r²SCAN supercell at one k-point, searched from several starting structures in PBEsol, corrected for its size, and set against HSE06's band edges, with the 4f electrons of Gd held in the core, as many as Gd³⁺ has", "program": "VASP 6.6.1, with our DFT code for the band edges and the permittivity, and pydefect 0.10.1 for the correction", "known_error": "This sort of defect wasn't checked systematically, but donors' levels deeper than 0.1 eV were 0.4 eV from measured ones on average, and anion vacancies' 0.6 eV; any level at which the 4f shell of Gd gains or loses an electron is missing, and so is any charge that needs one; formation energies were 0.5 eV off for Schottky and Frenkel pairs, nearly all in halides, and a like calculation of neutral oxygen vacancies was 0.8 eV off."}, "notes": ["Only the nearest neighbours are listed, so longer bonds may be left out.", "The remaining notes are on the crystal's structure and ground state.", "In a wide-gap oxide of Ti, V, Nb, Ta, Mo or W, the gap in r²SCAN is typically 0 to 15% below the measured edge of absorption, by our tests."], "caution": "Some of these results are doubtful; see the notes after them.", "values": {"stable_charges": null, "transition_levels": null}, "structure": {"cell": {"a": 5.516, "c": 14.576}, "sites": [["Li", "3a", 0, 0, 0], ["Li", "9b", 0.0065, 0.3886, 0.4619], ["Li", "9b", 0.0151, 0.7278, 0.5645], ["Nb", "3a", 0, 0, 0.3477], ["O", "9b", 0.0486, 0.6771, 0.095], ["O", "9b", 0.0549, 0.3531, 0.932]], "relaxed_in": "r²SCAN", "starting_structure": "a calculated one from the Materials Project"}, "ground_state": {"method": "r²SCAN", "program": "our DFT code", "energy_above_hull_meV_per_atom": 39, "magnetic_order": "none"}, "notes_on_the_results": {"notes": ["The perfect crystal gains by a distortion that a defect or a carrier set off in another calculation, so it is probably unstable at 0 K, and these numbers are for the undistorted form.", "Charges from +2 to 0 were calculated, in a supercell of 84 atoms whose images lie 9.7 Å apart. There, at one mean-value k-point, away from Γ, VASP relaxed 14 defect structures with PBEsol, and then, with r²SCAN, the best at each charge that the defect held. A relaxation stops, often at its first step in the second functional, once it is predicted to gain under 4 meV more in the first or 8 meV in the second, and that gain is counted. One that runs out of steps may have up to 50 meV left. The size correction (after Kumagai and Oba) uses a static permittivity of 12.5 to 15.8 by axis. Of three sites it is on the one that is lowest at a charge of +2, by 0.19 and 1.35 eV in PBEsol. Its other charges were started only there, and on another site its levels may differ.", "The band edges are HSE06's, by our DFT code, 5.4 eV apart. Aligned by the mean electrostatic potential, HSE06's valence-band top lies 0.77 eV below r²SCAN's, and its conduction-band bottom 0.41 eV above r²SCAN's, whose gap is 4.19 eV with the supercell's settings. Unless it is said below, a deep level stays put while those edges move, so its depth changes by that edge's shift.", "The defect's levels aren't settled, since at a charge of +2 the whole cell rearranged. Started from the same rearrangement, the perfect supercell gains nothing that matters in PBEsol, so the rearrangement is the defect's own, and reaches too far for this cell.", "The study goes on without counting those runs of the defect, so none of the numbers below is settled. As the Fermi level rises through the gap, the defect's charge goes from +2 to +1, then 0. (+2/+1) lies 4.16 eV above the valence-band top and 1.20 eV below the conduction-band bottom. (+1/0) isn't settled: at a charge of 0, a further electron may well be held like the one before it, but this method can't show by how much. It isn't known whether the defect can turn negative.", "At a charge of +2, it has 4 O at 2.13 to 2.38 Å and 1 Li at 2.58 Å, where Li had 4 O at 1.86 to 2.00 Å, and lies 0.9 Å off the site, and 2 Li atoms have moved 1.7 to 2.1 Å away from the defect's site. At a charge of +1, with one unpaired electron and 79% of the atoms' spin on one Nb, it has 4 O at 2.15 to 2.27 Å, where Li had 4 O at 1.86 to 2.00 Å, and lies 0.7 Å off the site, and 2 Li atoms have moved 1.9 to 2.1 Å away from the defect's site.", "Formation energy, not settled: −1.05 eV with the Fermi level in mid-gap (−6.41 eV at the valence-band top and 2.93 eV or less at the conduction-band bottom), under the conditions of growth that favour the defect most, with chemical potentials, counted from the elements at 0 K, of −2.15 eV for Gd and −0.59 eV for Li, in equilibrium with solid Li₂O from the Materials Project, solid Li₈Nb₂O₉ from the Materials Project, solid LiGdO₂ from the Materials Project and solid LiNbO₂ from the Materials Project. Where the energy is below zero, the defect would form until it had moved the Fermi level. These energies put the crystal 39 meV per atom above its competing phases of other formulas, so it is taken as level with them, which narrows the chemical potentials' range or fixes them.", "At a charge of +1 the defect can capture a hole from the valence-band top, which frees 4.16 eV. Its luminescence isn't settled, since its levels aren't, so these numbers are only for information. The atoms then move, by 2.8 amu^½ Å in mass-weighted distance, and give 1.06 eV to phonons, so the emission peaks at 3.09 eV. Of that relaxation, 0.45 eV is the correction for the cell's size, mostly for the ions' polarisation beyond it. The motion and its forces are only those within the cell. By the forces that set off that motion, the phonons' mean energy is 74 meV, and so the Huang–Rhys factor is 14. That makes the band 0.66 eV wide at half its height in the cold, and 0.70 eV at 300 K. The two states' parabolas cross 2.2 eV up, which is the classical barrier to capture without light. Any error in HSE06's gap passes into these energies.", "At a charge of +2 at least one starting structure didn't settle, or rearranged the whole cell, and is left out. The 4f electrons of Gd are held in the core, so any band edge, level or trapping that they would bring is left out.", "These further numbers aren't settled. Another state at a charge of +2 isn't counted, since the whole cell rearranged. If it is counted, then by r²SCAN's own states, at +2, +1 and 0, (+2/+1) lies 0.71 eV below the conduction-band bottom, and (+1/0) lies 0.34 eV inside the conduction band. The formation energy in mid-gap is then −1.54 eV, under the conditions of growth that favour the defect most."]}, "run_times": {"this_property": ["Our DFT code, r²SCAN single point (14 atoms, 4×4×4 k-mesh): 5 s on 4 vCPUs (Intel Xeon Platinum 8124M).", "Our DFT code, HSE06 single point with band energies (14 atoms, 50 k-points, bands at 4 k-points): 50 s on 16 vCPUs (Intel Xeon).", "Our DFT code, r²SCAN single point with band energies (14 atoms, 196 k-points, bands at 4 k-points): 6 s on 4 vCPUs (AMD EPYC 9R45).", "Our DFT code, r²SCAN DFPT Γ-point phonons, permittivity and Born charges with their ground state (14 atoms, 4×4×4 k-mesh, further k-points of its own for the field's response): 20 s on 16 vCPUs (AMD EPYC).", "pydefect, finite-size charge corrections, 14 runs: 1 to 4 s each on 4 vCPUs (AMD EPYC), summing to 37 s.", "Its runs, timed or not, include those on the perfect crystal, and any on an element, but not those behind its hull of competing phases."]}}